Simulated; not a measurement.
{"formula": "SrMgZn", "space_group": "P4/nmm", "property": "relaxed structure and formation energy", "method": {"name": "r²SCAN", "program": "dft", "known_error": "On alloys and other crystals with few anions or none in our tests, it missed measured formation enthalpies by 0.05 eV per atom and volumes by 1.5% on average. Its competing phases and elements may have used one too. Put on one zero, their energies agreed within 0.13 meV per atom in nine of ten, but about one magnetic run in fifty ended in another state."}, "notes": ["A learned potential took the relaxation's first steps, and DFT finished it. No distortion of lower symmetry was looked for, except any that an order of spins or orbitals brings, so the crystal may be unstable against one.", "The hull is built from a list of measured and predicted phases of these elements, in the same method. Most of those were relaxed by a learned potential and then loosely by DFT, which in a few left the potential's cell as it was.", "The states at the Fermi level are averaged over about 0.1 eV."], "caution": "Some of these results are doubtful; see the notes after them.", "structure": {"origin_choice": 2, "cell": {"a": 4.563, "c": 8.089}, "sites": [["Sr", "2c", 0.25, 0.25, 0.3428], ["Mg", "2a", 0.75, 0.25, 0], ["Zn", "2c", 0.25, 0.25, 0.782]], "relaxed_in": "r²SCAN", "before_relaxation": {"source": "a guess, made by putting other elements into another crystal's structure, and relaxing or resizing it with learned potentials", "space_group": "P4/nmm", "origin_choice": 2, "cell": {"a": 4.48, "c": 8.357}, "sites": [["Sr", "2c", 0.25, 0.25, 0.3426], ["Mg", "2a", 0.75, 0.25, 0], ["Zn", "2c", 0.25, 0.25, 0.7815]]}}, "values": {"formation_energy_eV_per_atom": -0.175, "energy_above_hull_meV_per_atom": 3, "cohesive_energy_eV_per_atom": 1.83, "band_gap_eV": 0.0, "states_at_fermi_level_per_eV_per_atom": 0.62, "unenhanced_sommerfeld_coefficient_mJ_per_K2_per_mol_of_atoms": 1.46, "density_g_per_cm3": 3.5, "volume_Å3_per_atom": 28.07, "magnetic_order": "none", "dimensions_of_bonding": 3, "is_polar": false, "nearest_neighbours_Å": {"Mg–Zn": 2.88, "Sr–Zn": 3.38}, "neighbours": {"Sr": "5 Zn (4 at 3.38 and 1 at 3.55 Å), 4 Mg at 3.59 Å and 4 Sr at 4.11 Å", "Mg": "4 Zn at 2.88 Å, 4 Mg at 3.23 Å and 4 Sr at 3.59 Å [cuboctahedron]", "Zn": "4 Mg at 2.88 Å and 5 Sr (4 at 3.38 and 1 at 3.55 Å)"}, "lowest_mixture_of_other_formulas": [{"formula": "SrMg2", "space_group": "P6_3/mmc", "share_of_atoms": 0.5, "formation_energy_eV_per_atom": -0.111, "structure_is_from": "the Materials Project"}, {"formula": "SrZn2", "space_group": "Imma", "share_of_atoms": 0.5, "formation_energy_eV_per_atom": -0.246, "structure_is_from": "the Materials Project"}], "energy_above_that_mixture_meV_per_atom": 3}, "notes_on_the_results": {"notes": ["The formation energy is relative to fcc Sr (ferromagnetic in r²SCAN, unlike the real metal; the moments lower it by about 8 meV per atom), hcp Mg and hcp Zn.", "Learned potentials relaxed some other structures of this formula and put them higher, and DFT didn't calculate them, so one may still be lower. The nearest is in space group P-62m, and is estimated to lie about 5 meV per atom higher.", "The relaxed crystal is itself among the listed phases, one built by analogy with a form of SrMgPt.", "No lower state came from starting with parallel spins."]}, "run_times": {"relaxation_and_ground_state": ["The learned potential PET-MAD, first guess at the structure, which DFT may not use (6 atoms): 10 s on 4 vCPUs (AMD EPYC).", "r²SCAN single point, 5 runs (6 atoms): from 9 s (192 k-points, light settings) to 14 s (192 k-points, spin-polarised, light settings) on 4 vCPUs (AMD EPYC), summing to 60 s.", "r²SCAN relaxation (6 atoms, 216 k-points, 6 steps): 15 s on 4 vCPUs (AMD EPYC).", "r²SCAN single point with band energies (6 atoms, 294 k-points, bands at 144 k-points): 11 s on 4 vCPUs (AMD EPYC).", "Together these used 6.4 vCPU-minutes."]}}